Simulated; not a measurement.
{"formula": "SrLuAgS3", "space_group": "C2/m", "property": "relaxed structure and formation energy", "method": {"name": "r²SCAN", "program": "dft", "known_error": "On compounds other than oxides and halides in our tests, it missed measured formation enthalpies by 0.06 eV per atom and volumes by 1.6% on average. Its competing phases and elements may have used any of our builds. Put on one zero, their energies agreed within 0.13 meV per atom in nine of ten, but about one magnetic run in fifty ended in another state."}, "notes": ["A learned potential took the relaxation's first steps, and DFT finished it. No distortion of lower symmetry was looked for, except any that an order of spins or orbitals brings, so the crystal may be unstable against one.", "The hull is built from a list of measured and predicted phases of these elements, in the same method. Most of those were relaxed by a learned potential and then loosely by DFT, which in a few left the potential's cell as it was.", "In our tests the cohesive energies of 22 transition metals missed by 0.4 eV per atom on average, and a compound carries its elements' errors in proportion.", "A label such as S1 counts that element's sites, in the structure's order.", "Our list of phases has no other structure of this formula, so none was compared.", "r²SCAN puts Cu's and Ag's filled d levels too high, so such a compound's gap is typically 0.6 to 1.1 eV too narrow, and can close."], "values": {"formation_energy_eV_per_atom": -1.837, "energy_above_hull_meV_per_atom": 13, "cohesive_energy_eV_per_atom": 4.81, "band_gap_eV": 1.2, "gap_is_direct": false, "least_direct_gap_eV": 1.24, "density_g_per_cm3": 5.7, "volume_Å3_per_atom": 22.65, "magnetic_order": "none", "dimensions_of_bonding": 3, "is_polar": false, "nearest_neighbours_Å": {"Ag–S": 2.5, "Lu–S": 2.7, "Sr–S": 2.97}, "neighbours": {"Ag": "5 S (4 at 2.50 to 2.68 and 1 at 3.22 Å) [distorted AgS₅ trigonal bipyramid]", "Sr": "7 S (2 at 2.97, 3 at 3.09 and 2 at 3.15 Å)", "Lu": "6 S (3 at 2.70, 2 at 2.71 and 1 at 2.74 Å) [LuS₆ octahedron, angles 84 to 96°]", "S1": "2 Ag at 2.50 Å (180° apart) and 4 Sr at 2.97 Å", "S2": "4 Ag at 2.61 Å and 2 Lu at 2.74 Å", "S3": "3 Lu (1 at 2.70 and 2 at 2.71 Å), 2 Sr at 3.09 Å and 1 Ag at 3.22 Å", "S4": "1 Ag at 2.68 Å, 2 Lu at 2.70 Å and 3 Sr (1 at 3.09 and 2 at 3.15 Å)"}, "shortest_distances_of_other_pairs_Å": {"Ag–Ag": 3.45, "Ag–Lu": 3.51, "Ag–Sr": 3.72, "Sr–Sr": 3.92, "Lu–Lu": 3.92}, "lowest_mixture_of_other_formulas": [{"formula": "SrLu2S4", "space_group": "Pnma", "share_of_atoms": 0.583, "formation_energy_eV_per_atom": -2.414, "structure_is_from": "the Materials Project"}, {"formula": "Ag2S", "space_group": "Cmcm", "share_of_atoms": 0.25, "formation_energy_eV_per_atom": -0.125, "structure_is_from": "the Materials Project"}, {"formula": "SrS", "space_group": "Fm-3m", "share_of_atoms": 0.167, "formation_energy_eV_per_atom": -2.464, "structure_is_from": "the Materials Project"}], "energy_above_that_mixture_meV_per_atom": 13}, "structure": {"cell": {"a": 17.106, "b": 3.919, "c": 8.338, "beta": 103.43}, "sites": [["Ag", "4i", 0.0202, 0, 0.7123], ["Sr", "4i", 0.3659, 0, 0.9293], ["Lu", "4i", 0.3351, 0, 0.4152], ["S", "2a", 0, 0, 0], ["S", "2d", 0, 0.5, 0.5], ["S", "4i", 0.1732, 0, 0.3656], ["S", "4i", 0.1807, 0, 0.8129]], "relaxed_in": "r²SCAN", "before_relaxation": {"source": "a calculated one from the Open Quantum Materials Database", "space_group": "C2/m", "cell": {"a": 17.143, "b": 3.928, "c": 8.357, "beta": 103.31}, "sites": [["Ag", "4i", 0.0207, 0, 0.7121], ["Sr", "4i", 0.366, 0, 0.9287], ["Lu", "4i", 0.3351, 0, 0.4149], ["S", "2a", 0, 0, 0], ["S", "2d", 0, 0.5, 0.5], ["S", "4i", 0.1733, 0, 0.3658], ["S", "4i", 0.1812, 0, 0.8135]]}}, "notes_on_the_results": {"notes": ["Through its 5 S, Ag shares edges with 1 Ag, 4 Sr and 4 Lu, and corners with 5 Ag (Ag–S–Ag 97 to 180°), 1 Sr and 1 Lu. Through its 7 S, Sr shares faces with 2 Sr, edges with 4 Ag, 3 Sr and 4 Lu, and corners with 1 Ag, 2 Sr and 4 Lu. Through its 6 S, Lu shares edges with 4 Ag, 4 Sr and 4 Lu, and corners with 1 Ag, 4 Sr and 1 Lu (Lu–S–Lu 180°).", "The formation energy is relative to fcc Ag, fcc Sr (ferromagnetic in r²SCAN, unlike the real metal; the moments lower that metal by about 8 meV per Sr atom), hcp Lu (ferromagnetic in r²SCAN, unlike the real metal; the moments lower that metal by about 25 meV per Lu atom) and orthorhombic S₈.", "No moments survive from a start with parallel spins.", "The band gap is indirect, from Γ to the zone-boundary point k = (1, 0, 0). The least direct gap lies at the zone-boundary point k = (1, 0, 0). Here k is in the reciprocal axes of the conventional cell."]}, "run_times": {"relaxation_and_ground_state": ["The learned potential PET-MAD, first guess at the structure, which DFT may not use (12 atoms): 11 s on 4 vCPUs (Intel Xeon).", "r²SCAN single point, 2 runs (12 atoms): 16 s (36 k-points, spin-polarised) and 27 s (160 k-points) on 4 vCPUs (Intel Xeon).", "r²SCAN relaxation (12 atoms, 36 k-points, 6 steps): 20 s on 4 vCPUs (Intel Xeon).", "r²SCAN single point with band energies (12 atoms, 36 k-points, bands at 60 k-points): 8 s on 16 vCPUs (AMD EPYC).", "r²SCAN single point with band energies (12 atoms, 36 k-points, bands at 10 k-points): 14 s on 4 vCPUs (Intel Xeon).", "Together these used 8.0 vCPU-minutes."]}}